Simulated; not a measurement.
{"formula": "Fe(N2H5)2(SO4)2", "space_group": "P-1", "property": "effective masses", "method": {"name": "r²SCAN+U+rVV10 without spin–orbit coupling or phonons, as the bare bands' conductivity masses, averaged over each edge's carriers at 300 K", "program": "The DFT code and BoltzTraP2 26.3.1"}, "notes": ["A carrier's mass is the harmonic mean over directions.", "The distance to the next band is the least at one k-point, among the states within 0.1 eV of the edge.", "The moments are held in their order, which a real crystal may have lost at 300 K. Another order, even of nearly the same energy, can halve or double a heavy mass.", "Values are capped at 50 mₑ. A heavier mass is only rough, and the interpolation's noise can make it far too light.", "These masses can depend strongly on the U, and with the same U two codes differed by a quarter in one of our tests. Real carriers in such a crystal may hop as small polarons, which are left out.", "The remaining notes are on the crystal's structure and ground state.", "In our tests on oxides, the gap in r²SCAN with a U missed measured ones by 0.5 eV on average, and was about as often too wide as too narrow.", "r²SCAN+U+rVV10 can choose the wrong magnetic order, or give one to a crystal that really has none."], "caution": "Some of these results are doubtful; see the notes after them.", "structure": {"cell": {"a": 5.353, "b": 5.735, "c": 7.339, "alpha": 93.1, "beta": 105.19, "gamma": 99.14}, "sites": [["Fe", "1a", 0, 0, 0], ["N", "2i", 0.0661, 0.8288, 0.2617], ["N", "2i", 0.2573, 0.6737, 0.2873], ["H", "2i", 0.1053, 0.274, 0.7304], ["H", "2i", 0.1271, 0.9434, 0.3826], ["H", "2i", 0.2064, 0.5451, 0.1752], ["H", "2i", 0.2751, 0.5969, 0.4144], ["H", "2i", 0.4351, 0.7776, 0.2903], ["S", "2i", 0.3656, 0.7455, 0.7799], ["O", "2i", 0.178, 0.7244, 0.8984], ["O", "2i", 0.3052, 0.5267, 0.6477], ["O", "2i", 0.3411, 0.9534, 0.6708], ["O", "2i", 0.3618, 0.2338, 0.095]], "relaxed_in": "r²SCAN+U+rVV10 (U = 2.5 eV on Fe)", "starting_structure": "a measured one from the Crystallography Open Database"}, "values": {"electron_mass_mₑ": "over 50", "electron_masses_by_direction_mₑ": {"at 2° from [101]": 42, "at 6° from the normal to the ac plane": "over 50", "at 19° from [10−1]": "over 50"}, "electron_density_of_states_mass_mₑ": 21, "effective_density_of_conduction_states_at_300_K_per_cm3": 2.3e+21, "distance_to_the_next_conduction_band_of_its_spin_eV": 0.19, "hole_mass_mₑ": "over 50", "hole_masses_by_direction_mₑ": {"at 17° from b": "over 50", "at 13° from [111]": "over 50", "at 19° from [10−1]": "over 50"}, "hole_density_of_states_mass_mₑ": 25, "effective_density_of_valence_states_at_300_K_per_cm3": 3.1e+21, "distance_to_the_next_valence_band_of_its_spin_eV": 0.68}, "ground_state": {"method": "r²SCAN+U+rVV10", "program": "dft", "energy_above_hull_meV_per_atom": 88, "magnetic_order": "antiferromagnetic"}, "notes_on_the_results": {"notes": ["Electrons: 42.5 mₑ at 2° from [101], 210 at 6° from the normal to the ac plane and 5200 at 19° from [10−1], with a harmonic mean of 100. Their density-of-states mass, with all bands and valleys, is 20.5 mₑ. At the edge's own wavevector, the next band of its spin lies 0.24 eV higher. Among the states within 0.1 eV of the edge, that vertical distance falls to about 0.19 eV.", "Holes: 230 mₑ at 17° from b, 370 at 13° from [111] and 3600 at 19° from [10−1], with a harmonic mean of 410. Their density-of-states mass, with all bands and valleys, is 24.6 mₑ. At the edge's own wavevector, the next band of its spin lies 0.80 eV lower. Among the states within 0.1 eV of the edge, that vertical distance falls to about 0.68 eV.", "The magnetic cell is twice as large as the crystal's primitive cell. That folds the bands, so the next band can be the same one, brought from another wavevector.", "The remaining notes are on the crystal's structure and ground state.", "One compound that might be among its lowest competing phases, Fe₇S₈ (from the Materials Project, space group P3_121, with 45 atoms in its primitive cell), went uncalculated, so the energy above the hull may be too low."], "on_the_method": {"known_error": "We have no test on magnets or on bands as narrow as its electrons' and holes', whose masses depend strongly on the functional and the U, and whose real carriers often hop as small polarons."}}, "run_times": {"this_property": ["r²SCAN+U+rVV10 single point with band energies, 4 runs (50 atoms, 96 k-points, spin-polarised): from 46 s (bands at 71 k-points) to 3.0 min (bands at 320 k-points) on 16 vCPUs (AMD EPYC), summing to 7.2 min.", "BoltzTraP2, band interpolation and Boltzmann transport (50 atoms, 6 bands, 71 irreducible k-points): 3 s on 4 vCPUs (Intel Xeon).", "Together these used 1.9 vCPU-hours."]}}